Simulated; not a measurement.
{"formula": "YPtGe", "space_group": "Pnma", "property": "shifts of the vibrations at Γ with pressure", "method": {"name": "harmonic modes at Γ, from force constants by perturbation theory in r²SCAN, in cells with 2% less and more volume, with the shape and atoms relaxed", "program": "The DFT code, with our own scripts for the modes and their slopes", "known_error": "In our only test on a metal, Sb, the slope was nearly twice the measured one, while in 14 insulators without moments, half of 62 measured slopes, all under 10 cm⁻¹ per GPa, were met within 0.4."}, "notes": ["A Grüneisen parameter is −d ln ν/d ln V, and a slope is that times the frequency over the bulk modulus, both at zero pressure and 0 K.", "In our tests, two codes' Grüneisen parameters differed by up to 0.15 for lines above 170 cm⁻¹, and mostly by up to 0.4 for those from 90 to 150, and none under 90 was compared. For a line near 90 cm⁻¹ that pressure softens fast, they were −5.9 and −4.4.", "In our tests on 20 non-magnetic metals in r²SCAN, 1.5 times the k-points along each axis changed the highest line's Grüneisen parameter by 3% or less in 18, and by 10 and 14% in the other two.", "The k-points can move a metal's low modes far: in our tests a denser mesh raised one by half in one metal, and made a large imaginary one real in another.", "The values leave out spin–orbit coupling."], "caution": "Some of these results are doubtful; see the notes after them.", "values": {"highest_mode_slope_cm-1_per_GPa": 3.0, "highest_mode_gruneisen_parameter": 1.66, "least_gruneisen_parameter_of_modes_from_50_cm-1": 1.2, "modes": [{"frequency_cm-1": 72, "symmetry": "B1u", "allowed_in": "infrared", "gruneisen_parameter": 3.8, "slope_cm-1_per_GPa": 2.1, "kinetic_energy_and_motion": "Pt 96%"}, {"frequency_cm-1": 73, "symmetry": "Au", "allowed_in": "neither Raman nor infrared", "gruneisen_parameter": 2.1, "slope_cm-1_per_GPa": 1.2, "kinetic_energy_and_motion": "Pt 81%"}, {"frequency_cm-1": 80, "symmetry": "B3g", "allowed_in": "Raman", "gruneisen_parameter": 1.9, "slope_cm-1_per_GPa": 1.2, "kinetic_energy_and_motion": "Pt 85%"}, {"frequency_cm-1": 81, "symmetry": "Ag", "allowed_in": "Raman", "gruneisen_parameter": 1.2, "slope_cm-1_per_GPa": 0.7, "kinetic_energy_and_motion": "Pt 94%"}, {"frequency_cm-1": 82, "symmetry": "Ag", "allowed_in": "Raman", "gruneisen_parameter": 1.6, "slope_cm-1_per_GPa": 1.0, "kinetic_energy_and_motion": "Pt 82%, Ge 16%"}, {"frequency_cm-1": 83, "symmetry": "B1g", "allowed_in": "Raman", "gruneisen_parameter": 1.9, "slope_cm-1_per_GPa": 1.2, "kinetic_energy_and_motion": "Pt 86%"}, {"frequency_cm-1": 85, "symmetry": "B3u", "allowed_in": "infrared", "gruneisen_parameter": 4.0, "slope_cm-1_per_GPa": 2.6, "kinetic_energy_and_motion": "Pt 44%, Ge 36%, Y 20%; stretches Pt–Ge"}, {"frequency_cm-1": 85, "symmetry": "B2g", "allowed_in": "Raman", "gruneisen_parameter": 2.1, "slope_cm-1_per_GPa": 1.4, "kinetic_energy_and_motion": "Pt 91%"}, {"frequency_cm-1": 100, "symmetry": "B2g", "allowed_in": "Raman", "gruneisen_parameter": 2.1, "slope_cm-1_per_GPa": 1.6, "kinetic_energy_and_motion": "Pt 92%"}, {"frequency_cm-1": 104, "symmetry": "Ag", "allowed_in": "Raman", "gruneisen_parameter": 2.4, "slope_cm-1_per_GPa": 1.9, "kinetic_energy_and_motion": "Ge 54%, Y 43%"}, {"frequency_cm-1": 104, "symmetry": "B1u", "allowed_in": "infrared", "gruneisen_parameter": 1.9, "slope_cm-1_per_GPa": 1.5, "kinetic_energy_and_motion": "Ge 78%, Y 17%"}, {"frequency_cm-1": 106, "symmetry": "B3u", "allowed_in": "infrared", "gruneisen_parameter": 2.1, "slope_cm-1_per_GPa": 1.7, "kinetic_energy_and_motion": "Pt 95%"}, {"frequency_cm-1": 117, "symmetry": "Ag", "allowed_in": "Raman", "gruneisen_parameter": 2.6, "slope_cm-1_per_GPa": 2.4, "kinetic_energy_and_motion": "Y 94%"}, {"frequency_cm-1": 124, "symmetry": "B1g", "allowed_in": "Raman", "gruneisen_parameter": 1.9, "slope_cm-1_per_GPa": 1.8, "kinetic_energy_and_motion": "Y 82%"}, {"frequency_cm-1": 126, "symmetry": "B3u", "allowed_in": "infrared", "gruneisen_parameter": 2.3, "slope_cm-1_per_GPa": 2.3, "kinetic_energy_and_motion": "Y 94%"}, {"frequency_cm-1": 129, "symmetry": "B2g", "allowed_in": "Raman", "gruneisen_parameter": 2.1, "slope_cm-1_per_GPa": 2.1, "kinetic_energy_and_motion": "Y 54%, Ge 38%"}, {"frequency_cm-1": 134, "symmetry": "Au", "allowed_in": "neither Raman nor infrared", "gruneisen_parameter": 2.0, "slope_cm-1_per_GPa": 2.1, "kinetic_energy_and_motion": "Y 92%"}, {"frequency_cm-1": 134, "symmetry": "B3g", "allowed_in": "Raman", "gruneisen_parameter": 2.1, "slope_cm-1_per_GPa": 2.2, "kinetic_energy_and_motion": "Y 95%"}, {"frequency_cm-1": 135, "symmetry": "B2u", "allowed_in": "infrared", "gruneisen_parameter": 2.5, "slope_cm-1_per_GPa": 2.6, "kinetic_energy_and_motion": "Y 62%, Pt 37%"}, {"frequency_cm-1": 142, "symmetry": "B1u", "allowed_in": "infrared", "gruneisen_parameter": 2.6, "slope_cm-1_per_GPa": 2.9, "kinetic_energy_and_motion": "Y 50%, Pt 36%"}, {"frequency_cm-1": 151, "symmetry": "B3u", "allowed_in": "infrared", "gruneisen_parameter": 2.3, "slope_cm-1_per_GPa": 2.7, "kinetic_energy_and_motion": "Ge 49%, Y 47%"}, {"frequency_cm-1": 151, "symmetry": "B2g", "allowed_in": "Raman", "gruneisen_parameter": 2.1, "slope_cm-1_per_GPa": 2.5, "kinetic_energy_and_motion": "Ge 86%; stretches Pt–Ge"}, {"frequency_cm-1": 168, "symmetry": "B2g", "allowed_in": "Raman", "gruneisen_parameter": 1.8, "slope_cm-1_per_GPa": 2.3, "kinetic_energy_and_motion": "Y 88%"}, {"frequency_cm-1": 178, "symmetry": "Ag", "allowed_in": "Raman", "gruneisen_parameter": 2.18, "slope_cm-1_per_GPa": 3.0, "kinetic_energy_and_motion": "Ge 46%, Y 45%; stretches Pt–Ge"}, {"frequency_cm-1": 186, "symmetry": "B1u", "allowed_in": "infrared", "gruneisen_parameter": 1.82, "slope_cm-1_per_GPa": 2.6, "kinetic_energy_and_motion": "Y 90%"}, {"frequency_cm-1": 195, "symmetry": "Ag", "allowed_in": "Raman", "gruneisen_parameter": 2.04, "slope_cm-1_per_GPa": 3.1, "kinetic_energy_and_motion": "Ge 75%; stretches Pt–Ge"}, {"frequency_cm-1": 197, "symmetry": "B1u", "allowed_in": "infrared", "gruneisen_parameter": 1.91, "slope_cm-1_per_GPa": 2.9, "kinetic_energy_and_motion": "Ge 76%, Y 17%; stretches Pt–Ge"}, {"frequency_cm-1": 199, "symmetry": "B3u", "allowed_in": "infrared", "gruneisen_parameter": 1.76, "slope_cm-1_per_GPa": 2.7, "kinetic_energy_and_motion": "Ge 88%; stretches Pt–Ge"}, {"frequency_cm-1": 214, "symmetry": "B3g", "allowed_in": "Raman", "gruneisen_parameter": 1.71, "slope_cm-1_per_GPa": 2.8, "kinetic_energy_and_motion": "Ge 81%; stretches Pt–Ge"}, {"frequency_cm-1": 214, "symmetry": "B2u", "allowed_in": "infrared", "gruneisen_parameter": 1.67, "slope_cm-1_per_GPa": 2.8, "kinetic_energy_and_motion": "Ge 78%; stretches Pt–Ge"}, {"frequency_cm-1": 216, "symmetry": "Au", "allowed_in": "neither Raman nor infrared", "gruneisen_parameter": 1.63, "slope_cm-1_per_GPa": 2.7, "kinetic_energy_and_motion": "Ge 86%; stretches Pt–Ge"}, {"frequency_cm-1": 221, "symmetry": "B2g", "allowed_in": "Raman", "gruneisen_parameter": 1.75, "slope_cm-1_per_GPa": 3.0, "kinetic_energy_and_motion": "Ge 63%, Y 37%; stretches Pt–Ge"}, {"frequency_cm-1": 235, "symmetry": "B1g", "allowed_in": "Raman", "gruneisen_parameter": 1.66, "slope_cm-1_per_GPa": 3.0, "kinetic_energy_and_motion": "Ge 75%, Y 17%; stretches Pt–Ge"}], "bulk_modulus_GPa": 129, "percent_change_of_axes_for_1_percent_of_volume": {"a": 0.47, "b": 0.27, "c": 0.27}}, "structure": {"cell": {"a": 7.041, "b": 4.354, "c": 7.584}, "sites": [["Y", "4c", 0.0029, 0.25, 0.2045], ["Pt", "4c", 0.2961, 0.25, 0.9164], ["Ge", "4c", 0.1898, 0.25, 0.5889]], "relaxed_in": "r²SCAN", "starting_structure": "a calculated one from the Materials Project"}, "ground_state": {"method": "r²SCAN", "program": "dft", "energy_above_hull_meV_per_atom": 0, "magnetic_order": "none"}, "notes_on_the_results": {"notes": ["If it's really a metal, free electrons largely hide the infrared lines.", "A separate calculation of its harmonic spectrum, by frozen waves, found no imaginary mode at its own wavevectors."]}, "run_times": {"this_property": ["r²SCAN relaxation in a fixed cell, 6 runs (12 atoms, 400 k-points): from 13 s (3 steps) to 25 s (4 steps) on 16 vCPUs (AMD EPYC), summing to 1.8 min.", "r²SCAN DFPT Γ-point phonons with their ground state, 3 runs (12 atoms, 400 k-points): 15 to 19 min each on 16 vCPUs, summing to 53 min.", "Together these used 15 vCPU-hours."]}}